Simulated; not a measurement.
{"formula": "CaLa3Ti4O12", "space_group": "Pm", "property": "spontaneous polarisation and its reversal", "method": {"name": "r²SCAN+U (U = 1.4 eV on Ti), with a search for a non-polar structure from which the Berry phase could be followed, at 0 K", "program": "The DFT code, with our own scripts for that search", "known_error": "The error of these figures isn't known, since our tests against measurement counted no such run."}, "notes": ["References were sought only in the cell of the crystal's magnetic order. An antipolar order that needs a larger cell wasn't tried, and could lie far lower, even below the crystal.", "The remaining notes are on the crystal's structure and ground state.", "r²SCAN+U can choose the wrong magnetic order, or give one to a crystal that really has none.", "A U can give moments to a compound with one d electron that really has none, as it does the metal SrVO₃, and VO₂, whose ions really pair."], "caution": "Some of these results are doubtful; see the notes after them.", "values": {"spontaneous_polarisation_μC_per_cm2": null, "switching_barrier_upper_bound_meV_per_atom": null, "polar_well_depth_upper_bound_meV_per_atom": null, "ideal_switching_field_upper_bound_MV_per_cm": null}, "structure": {"cell": {"a": 5.592, "b": 7.818, "c": 5.597, "beta": 90.84}, "sites": [["Ca", "1a", 0.0081, 0, 0.0062], ["La", "1a", 0.489, 0, 0.5035], ["La", "1b", 0.4983, 0.5, 0.4173], ["La", "1b", 0.9847, 0.5, 0.9208], ["Ti", "2c", 0.4943, 0.2453, 0.9602], ["Ti", "2c", 0.9935, 0.2445, 0.4598], ["O", "1a", 0.5824, 0, 0.9581], ["O", "1a", 0.92, 0, 0.43], ["O", "1b", 0.071, 0.5, 0.48], ["O", "1b", 0.4185, 0.5, 0.9604], ["O", "2c", 0.1968, 0.2042, 0.7459], ["O", "2c", 0.2834, 0.2123, 0.2528], ["O", "2c", 0.7063, 0.2905, 0.6684], ["O", "2c", 0.786, 0.2957, 0.1793]], "relaxed_in": "r²SCAN+U (U = 1.4 eV on Ti)", "starting_structure": "a guess, made by putting other elements into another crystal's structure, and relaxing or resizing it with learned potentials"}, "ground_state": {"method": "r²SCAN+U", "program": "dft", "energy_above_hull_meV_per_atom": 4, "magnetic_order": "antiferromagnetic"}, "notes_on_the_results": {"notes": ["No polarisation or barrier is given. The reference is a non-polar structure halfway to the reversed crystal, but it came out with no gap, or one under 0.15 eV, which in a magnet may be a failing of the calculation. Each atom is taken straight to a nearby place of its kind in the reversed copy, so routes on which a group turns far, and most on which layers slide, aren't tried.", "Relaxed with its symmetry held, the reference has space group P2/m, and came out 39.8 meV per atom above the crystal.", "With its own axes and origin, it has a = 5.553 Å, b = 7.889 Å, c = 5.594 Å and beta = 90.18°, with Ca at 1a (0, 0, 0), La at 1b (0, 0.5, 0), La at 1g (0.5, 0, 0.5), La at 1h (0.5, 0.5, 0.5), Ti at 2j (0.5, 0.247, 0), Ti at 2k (0, 0.2457, 0.5), O at 1c (0, 0, 0.5), O at 1d (0.5, 0, 0), O at 1e (0.5, 0.5, 0), O at 1f (0, 0.5, 0.5), O at 4o (0.1888, 0.2499, 0.7986) and O at 4o (0.3047, 0.2527, 0.3095).", "This reference did relax, but we give no depth for the polar well where a calculation on its route failed or is in doubt.", "With a U this crystal's electrons have several states, which weren't searched again in the reference. That could therefore lie lower, so its energy, the well's depth and the field aren't given as values. Where a reference slides back into the crystal, it is relaxed again from a symmetric filling of the orbitals, which can leave it tens of meV per atom too high."]}, "run_times": {"this_property": ["r²SCAN+U relaxation, 4 runs (40 atoms, spin-polarised): from 2.1 min (36 k-points, 11 steps) to 5.3 min (90 k-points, 8 steps) on 16 vCPUs (Intel Xeon), summing to 14 min.", "r²SCAN+U single point (40 atoms, 90 k-points, spin-polarised): 43 s on 16 vCPUs (Intel Xeon).", "Together these used 4.0 vCPU-hours."]}}